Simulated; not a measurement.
{"molecule": "AlMe2Ph", "what": "The cross section and rate for the ionisation of dimethyl(phenyl)aluminium by electrons, with its polarisability, in the gas", "formula": "C8H11Al", "ligands": {"Me": "methyl", "Ph": "phenyl"}, "about": "Each species is calculated as one molecule in vacuum, in its lowest form found. Molecules are chosen to fill series, and some have never been made.", "series": ["The ions of MMe2Ph, in the gas", "The ions of AlPhX2, in the gas", "The ions of AlMe2X, in the gas"], "method": {"structure": "The lowest form found of the neutral, a singlet, from starts that the learned potential OrbMol-v2 proposed. It was relaxed in ωB97X-D3(BJ), in PySCF.", "cross_section": "The binary-encounter-Bethe (BEB) model of Kim and Rudd (Phys. Rev. A 50, 3954), a formula with no fitted constant, on the binding and kinetic energies of Hartree–Fock orbitals from PySCF 2.15.1. Those are in def2-TZVP. The level with the largest share (100%) of the orbital that ωB97X-D3(BJ)'s ion lacks is moved to ωB97M-V's vertical ionisation energy, as is any that lies above that, and the others keep Hartree–Fock's energies, which are often too deep. The rates depend strongly on those levels, so they're rougher than the peak. It's the total over all the ions that a collision gives, but leaves out excitation followed by autoionisation. Orbitals of like energies are listed together. Atoms beyond Ne have that basis uncontracted, and SBKJC core potentials, after Huo and Kim (Chem. Phys. Lett. 319, 576). Ionisation from those cores is left out.", "on_G₀W₀'s_levels": "The same sum, on ωB97X-D3(BJ)'s orbitals in that basis, with their binding energies from PySCF's G₀W₀ (density-fitted, by analytic continuation), and with no level moved. Each estimates a band of the photoelectron spectrum, without spin–orbit coupling, though beyond about 20 eV a real band often breaks up into satellites. Levels that DFT puts deeper than 40 eV only keep DFT's energies, and are marked so. A level's make-up is Löwdin's, in the free atoms' orbitals.", "dipole_and_polarisability": "ωB97M-V without its VV10 term, in PySCF, with all electrons in x2c-TZVPPall and diffuse functions. The polarisability is the electronic part alone, from the dipole in small static fields."}, "checks_against_measurements": ["On 13 measured peak cross sections of main-group molecules (etchants, CO2 and halides of Si, Ga, Ge and Sn), BEB on Hartree–Fock's levels is off by a mean of 1.54 Å² (20.6%), and it misses the limits that were set beforehand (20% in values, 50% in their differences, and 85% of those with the right sign). Its mean signed error is -9.8%, and its largest is 3.71 Å². Its differences between related molecules are 38% off, and 10 of the 11 that are clearly not zero have the right sign. On those 13, BEB on G₀W₀'s levels is off by 22.7%, and misses the limits too. On 7 more (alcohols, oxides of nitrogen and C2H2), which are too few to judge, the two are off by 12.5% and 20.6%, or 16.1% and 19.5% with a rough value for SiMe4.", "The rates, and the cross sections away from the peak, aren't checked.", "On 240 measured photoelectron bands up to 20 eV, of 50 small closed-shell molecules with no metal (matched in order), G₀W₀ is off by a mean of 0.24 eV (1.6%) and at most 1.0 eV, which passes the limit of 3% that was set beforehand. On 58 measured first bands of closed shells, many with heavy atoms, G₀W₀ is off by a mean of 0.15 eV (1.3%) and at most 0.5 eV, which passes the limit of 3% that was set beforehand. Radicals' aren't checked.", "On 16 measured polarisabilities (of hydrides, halides, three metallocenes and OsO4), ωB97M-V is off by a mean of 0.31 Å³ (3.6%), which passes the limit of 6% that was set beforehand, as do its trends. It had no case like this one, so this counts as unchecked."], "vertical_ionisation_energy_eV": {"ωB97M-V": 9.02, "PBE0-D3(BJ)": 8.94, "r²SCAN-D4": 8.76, "B2GP-PLYP-D3(BJ)": 9.08, "CCSD(T)": 9.17}, "Hartree–Fock_orbitals_[binding_eV,kinetic_eV,electrons]": [[9.0, 27.2, 4, "moved to the ionisation energy"], [10.8, 27.5, 2], [10.8, 33.8, 2], [13.1, 37.3, 2], [13.4, 23.4, 2], [13.5, 27.2, 2], [14.5, 24.9, 8], [15.3, 29.2, 2], [15.7, 32.2, 2], [16.6, 39.2, 2], [16.9, 33.6, 2], [18.9, 25.4, 2], [22.0, 38.8, 4], [24.8, 31.8, 4], [27.3, 41.9, 4], [31.0, 39.0, 2], [305.3, 435.9, 16]], "BEB_cross_section_Å²": {"10 eV": 0.368, "12 eV": 1.4, "15 eV": 3.51, "20 eV": 8.34, "30 eV": 15.1, "50 eV": 20.6, "70 eV": 21.6, "100 eV": 20.7, "200 eV": 16.2, "500 eV": 9.36, "1000 eV": 5.64}, "its_peak": {"eV": 70, "Å²": 21.6}, "BEB_rate_coefficient_for_Maxwellian_electrons_m³_per_s": {"kT = 2 eV": {"value": 7.1e-16, "with_the_methods'_highest_and_lowest_ionisation_energies": [6.6e-16, 8e-16]}, "kT = 3 eV": {"value": 5.1e-15, "with_the_methods'_highest_and_lowest_ionisation_energies": [4.9e-15, 5.6e-15]}, "kT = 5 eV": {"value": 3.1e-14, "with_the_methods'_highest_and_lowest_ionisation_energies": [3e-14, 3.2e-14]}, "kT = 10 eV": {"value": 1.5e-13, "with_the_methods'_highest_and_lowest_ionisation_energies": [1.5e-13, 1.6e-13]}}, "on_G₀W₀'s_levels": {"G₀W₀_levels_[binding_eV,kinetic_eV,electrons,make-up]": [[9.1, 29.3, 4, "98% C 2p"], [9.8, 35.0, 2, "74% C 2p"], [10.2, 28.3, 2, "77% C 2p"], [12.0, 37.9, 2, "69% C 2p, 29% H 1s"], [12.4, 25.1, 2, "93% C 2p"], [12.5, 29.0, 2, "69% C 2p"], [13.7, 25.3, 8, "60% C 2p, 36% H 1s"], [14.0, 28.3, 2, "69% C 2p, 20% H 1s"], [14.3, 33.0, 2, "72% C 2p, 25% H 1s"], [14.8, 39.3, 2, "95% C 2p"], [15.3, 34.6, 2, "41% C 2p, 37% H 1s"], [17.0, 25.7, 2, "62% C 2p, 25% H 1s"], [19.3, 39.4, 4, "52% C 2p, 30% C 2s"], [21.8, 32.6, 4, "51% C 2s, 38% H 1s"], [23.2, 42.7, 4, "60% C 2s, 28% C 2p"], [26.1, 39.6, 2, "71% C 2s"], [279.3, 435.4, 16, "99% C 1s", "DFT's"]], "BEB_cross_section_Å²": {"10 eV": 0.335, "12 eV": 1.57, "15 eV": 4.39, "20 eV": 9.96, "30 eV": 17.6, "50 eV": 23.3, "70 eV": 24.2, "100 eV": 23.1, "200 eV": 17.9, "500 eV": 10.3, "1000 eV": 6.18}, "its_peak": {"eV": 68, "Å²": 24.2}, "BEB_rate_coefficient_for_Maxwellian_electrons_m³_per_s": {"kT = 2 eV": 8.2e-16, "kT = 3 eV": 6.1e-15, "kT = 5 eV": 3.7e-14, "kT = 10 eV": 1.8e-13}, "agreement": "Its first level, at 9.09 eV, is 1% above ωB97M-V's vertical ionisation energy. Its peak is 12% above that on Hartree–Fock's levels, and its rate at kT = 3 eV is 19% above theirs."}, "in_ωB97M-V": {"dipole_moment_D": 0.02, "mean_polarisability_Å³": 18.1}, "atoms_in_ωB97X-D3(BJ)_Å": "Al 0.000 0.000 0.000; C 1.291 0.444 -1.398; H 1.525 -0.439 -2.018; H 2.243 0.835 -1.004; H 0.880 1.203 -2.087; C 0.335 0.245 1.909; H -0.396 0.947 2.350; H 0.217 -0.705 2.459; H 1.342 0.635 2.129; C -2.044 -0.922 -1.901; C -3.280 -1.439 -2.297; C -4.234 -1.773 -1.332; C -3.947 -1.589 0.023; C -2.708 -1.071 0.406; C -1.726 -0.725 -0.543; H -1.309 -0.666 -2.673; H -3.502 -1.583 -3.359; H -5.204 -2.177 -1.637; H -4.693 -1.850 0.780; H -2.502 -0.934 1.474", "run_times": ["ωB97X-D3(BJ) relaxations of a neutral species, with its vibrations, and its single points in four functionals and with spin–orbit coupling, and its ions at that structure, its Hartree–Fock orbitals and its dipole in small fields, in PySCF (20 atoms): 788 s on 8 vCPUs (AMD EPYC).", "ωB97X-D3(BJ) single points of a neutral and its cation, with the neutral's Hartree–Fock orbitals and G0W0 levels, in PySCF (20 atoms): 170 s on 8 vCPUs (AMD EPYC)."]}